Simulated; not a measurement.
{"formula": "KLi2AsSe4", "space_group": "I-42m", "property": "self-trapping of a carrier as a small polaron", "of": {"carrier": "electron"}, "method": {"name": "r²SCAN+rVV10 supercell at one k-point, searched from several distortions in PBEsol, with the carrier's self-interaction avoided by taking its energy from an orbital of the distorted, neutral cell and its forces from a run with a twentieth of it, and corrected for the cell's size", "program": "VASP 6.6.1, with our DFT code for the permittivities, and pydefect 0.10.1 for the correction", "known_error": "In 34 cases in oxides and halides, of which only three were free holes, it agreed with measurement on whether a carrier traps itself."}, "notes": ["A starting distortion around a single atom was calculated for As, and for no other element.", "The remaining notes are on the crystal's structure and ground state.", "The gap in r²SCAN+rVV10 is typically 20 to 30% too narrow, by our tests."], "values": {"trapping_energy_eV": 0.0}, "structure": {"cell": {"a": 6.912, "c": 8.443}, "sites": [["K", "2a", 0, 0, 0], ["Li", "4d", 0, 0.5, 0.25], ["As", "2b", 0, 0, 0.5], ["Se", "8i", 0.1954, 0.1954, 0.343]], "relaxed_in": "r²SCAN+rVV10", "starting_structure": "a calculated one from the Alexandria database"}, "ground_state": {"method": "r²SCAN+rVV10", "program": "our DFT code", "energy_above_hull_meV_per_atom": 0, "magnetic_order": "none"}, "notes_on_the_results": {"notes": ["The supercell has 48 atoms, and its images lie 10.9 Å apart. In that cell, at one mean-value k-point, away from Γ, VASP relaxed one starting distortion with PBEsol, in which it never bound the electron, and then that one with r²SCAN+rVV10. In r²SCAN+rVV10, at that k-point, the undistorted cell's lowest empty orbital is 69% on Se and 29% on As, counting only what lies within spheres about the atoms, which would miss much of it if it is s-like.", "No self-trapped electron was found. Held on and around one As (one with 4 Se neighbours), it costs 0.27 eV more than a free electron at the conduction-band bottom, and is on the verge of spreading out. So the trapping energy is given as 0. A large polaron, wider than the cell, isn't ruled out."]}, "run_times": {"this_property": ["Our DFT code, r²SCAN single point, 2 runs (8 atoms): 10 s (75 k-points) and 16 s (192 k-points) on 4 vCPUs (Intel Xeon).", "Our DFT code, r²SCAN single point with band energies, 2 runs (8 atoms, 75 k-points): 10 s (bands at 10 k-points) and 20 s (bands at 59 k-points) on 4 vCPUs (Intel Xeon).", "Our DFT code, r²SCAN DFPT Γ-point phonons, permittivity and Born charges with their ground state (8 atoms, 5×5×5 k-mesh, further k-points of its own for the field's response): 17 s on 16 vCPUs (AMD EPYC).", "pydefect, finite-size charge corrections, 2 runs: 2 s each on 4 vCPUs (AMD EPYC)."]}}